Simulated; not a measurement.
{"formula": "Cu2GaAsSe4", "space_group": "I-42m", "property": "elastic stiffness", "method": {"name": "r²SCAN, from the stresses under strains of about 1% with the atoms relaxed, at 0 K", "program": "dft", "known_error": "In our tests of r²SCAN on semiconductors and insulators without moments, the bulk modulus was typically 6% from the measured one (167 crystals), and the shear modulus 4%, mostly too high (57). The strained cells have tetrahedra with Blöchl's correction."}, "notes": ["The constants are the independent ones, in Voigt's notation, with x along a and y in the plane of a and b.", "The remaining notes are on the crystal's structure and ground state.", "r²SCAN puts Cu's and Ag's filled d levels too high, so such a compound's gap is typically 0.6 to 1.1 eV too narrow, and can close."], "structure": {"cell": {"a": 5.71, "c": 11.322}, "sites": [["Cu", "4d", 0, 0.5, 0.25], ["Ga", "2a", 0, 0, 0], ["As", "2b", 0, 0, 0.5], ["Se", "8i", 0.2347, 0.2347, 0.1351]], "relaxed_in": "r²SCAN", "starting_structure": "a calculated one from the Alexandria database"}, "values": {"bulk_modulus_GPa": null, "shear_modulus_GPa": null, "young_modulus_GPa": null, "poisson_ratio": null, "elastically_stable": false, "elastic_constants_GPa": {"C11": 78.9, "C12": 60.1, "C13": 55.2, "C33": 80.4, "C44": -13.1, "C66": 0.1}, "density_g_per_cm3": 5.29}, "ground_state": {"method": "r²SCAN", "program": "dft", "energy_above_hull_meV_per_atom": 114, "magnetic_order": "none"}, "notes_on_the_results": {"notes": ["The crystal is mechanically unstable, and has no moduli: the strain ε₄ lowers its energy."]}, "run_times": {"this_property": ["r²SCAN relaxation in a fixed cell for the elastic constants, 5 runs (8 atoms, 12×12×12 k-mesh): from 21 s (1 step) to 1.7 min (7 steps) on 16 vCPUs (AMD EPYC), summing to 4.3 min.", "r²SCAN single point for the elastic constants (8 atoms, 12×12×12 k-mesh): 15 s on 16 vCPUs (AMD EPYC).", "Together these used 73 vCPU-minutes."]}}